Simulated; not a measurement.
{"formula": "ZnCo4Se8", "space_group": "F-43m", "property": "orbital make-up of the electronic states", "method": {"name": "r²SCAN, with Löwdin's projections of the states", "program": "our DFT code", "known_error": "In our tests on 61 crystals, our DFT code and VASP agreed within 0.05 eV on a centre and 1 point on a share nine times in ten, but another choice of orbitals often changes a share by 10 to 60% of itself, and typically moves a centre by 0.1 eV, or by 0.3 for an early metal's d and 0.7 for a metal's p."}, "notes": ["Our DFT code projects the states on free atoms' orbitals, made orthogonal by Löwdin's method, and our own script averages over energy, so counts and shares are approximate.", "A shell's centre is the mean energy of the middle 80% of its filled states, over all its element's atoms, and its marks are the means around their 10% and 90% points. Its count includes its share of the bonds, so a formally empty shell has one too.", "In our tests against measurement (in arXiv:1505.05245 and arXiv:2007.11150), r²SCAN put the d states of Zn and Cd 1.6 to 3.2 eV too high.", "Energies are from the Fermi level, and states are counted down to −12 eV, or −17 for Zn 3d and Se 4p. A shell may have gaps between its marks, so its centre is a mean and needn't be a level. Weight in a distant band can pull a mark far out, and the centre too.", "Densities of states are of both spins, and are converged to about 5%, except beside narrow peaks and in dips. Those at the Fermi level are averaged over about 0.1 eV, so beside a steep edge they take in its tail.", "The rest of the states lies in shells that aren't named, such as most elements' outer s, or in no orbital, as between the atoms. Most metals' empty p shells aren't projected on, so their neighbours' counts and shares take in part of that weight.", "These states are calculated without spin–orbit coupling, which would split Se 4p."], "structure": {"cell": {"a": 9.989}, "sites": [["Zn", "4a", 0, 0, 0], ["Co", "16e", 0.3779, 0.3779, 0.3779], ["Se", "16e", 0.1386, 0.1386, 0.1386], ["Se", "16e", 0.6131, 0.6131, 0.6131]], "relaxed_in": "r²SCAN", "starting_structure": "a guess, made by putting other elements into a known structure and scaling its cell"}, "values": {"filled_shells": {"Zn 3d": {"electrons_per_atom": 10.0, "centre_eV": -7.32, "lower_mark_eV": -7.5, "upper_mark_eV": -6.7}, "Co 3d": {"electrons_per_atom": 7.7, "centre_eV": -1.59, "lower_mark_eV": -3.7, "upper_mark_eV": -0.5}, "Se 4p": {"electrons_per_atom": 4.5, "centre_eV": -3.35, "lower_mark_eV": -5.7, "upper_mark_eV": -0.9}}, "states_at_the_fermi_level_per_eV_per_atom": 0.69, "mean_states_per_eV_per_atom_in_ranges_from_the_fermi_level": {"−1.5 to 0 eV": 1.29, "−0.3 to 0 eV": 0.62, "0 to 0.3 eV": 0.47, "0 to 1.5 eV": 0.3}, "shares_at_the_fermi_level_percent": {"Se 4p": 58, "Co 3d": 39, "the rest": 3}, "states_at_the_fermi_level_per_eV_per_atom_of_its_element": {"Zn 3d": 0.038, "Co 3d": 0.87, "Se 4p": 0.65}}, "ground_state": {"method": "r²SCAN", "program": "our DFT code", "energy_above_hull_meV_per_atom": 49, "magnetic_order": "none"}, "notes_on_the_results": {"notes": ["Within 1.5 eV of the Fermi level the density of states, per eV and atom and averaged over about 0.1 eV, is highest (3.14) at −1.00 eV. It stays above half of that from −1.13 to −0.83 eV. Unaveraged, it is under 0.002, as in a gap or a very light band, from about +0.38 to +0.78 eV."]}, "run_times": {"this_property": ["Our DFT code, r²SCAN single point with density of states (13 atoms, 6×6×6 k-mesh, 12×12×12 k-mesh for the density of states): 28 s on 16 vCPUs (AMD EPYC)."]}}